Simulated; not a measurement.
{"formula": "NH6PO4", "space_group": "I-42d", "property": "relaxed structure and formation energy", "method": {"name": "r²SCAN", "program": "dft", "known_error": "On oxides and halides in our tests, it missed measured formation enthalpies by 0.07 eV per atom and volumes by 1% on average. Its competing phases and elements may have used any of our builds. Put on one zero, their energies agreed within 0.13 meV per atom in nine of ten, but about one magnetic run in fifty ended in another state."}, "notes": ["The hull is built from a list of measured and predicted phases of these elements, in the same method. Most of those were relaxed by a learned potential and then loosely by DFT, which in a few left the potential's cell as it was.", "The formation energy leaves out zero-point energy, which matters with so much hydrogen, and in our tests those of compounds rich in N–H bonds lay 0.06 to 0.19 eV per atom below their measured enthalpies.", "A label such as H1 counts that element's sites, in the structure's order.", "The relaxed crystal is itself among the listed phases, one from the Materials Project.", "The gap in r²SCAN is typically 20 to 30% too narrow, by our tests."], "structure": {"cell": {"a": 7.371, "c": 7.633}, "sites": [["N", "4a", 0, 0, 0], ["H", "8d", 0.3551, 0.25, 0.125], ["H", "16e", -0.1136, 0.5185, 0.1736], ["P", "4b", 0, 0, 0.5], ["O", "16e", 0.0881, 0.6493, 0.8632]], "relaxed_in": "r²SCAN", "before_relaxation": {"source": "a calculated one from the Materials Project", "space_group": "I-42d", "cell": {"a": 7.737, "c": 7.035}, "sites": [["N", "4a", 0, 0, 0], ["H", "8d", 0.366, 0.25, 0.125], ["H", "16e", 0.013, 0.6054, 0.1621], ["P", "4b", 0, 0, 0.5], ["O", "16e", 0.0933, 0.6374, 0.8766]]}}, "values": {"formation_energy_eV_per_atom": -1.261, "energy_above_hull_meV_per_atom": 6, "cohesive_energy_eV_per_atom": 4.06, "band_gap_eV": 6.22, "gap_is_direct": false, "least_direct_gap_eV": 6.31, "density_g_per_cm3": 1.84, "volume_Å3_per_atom": 8.64, "magnetic_order": "none", "dimensions_of_bonding": 3, "is_polar": false, "nearest_neighbours_Å": {"N–H": 1.03, "H–O": 1.2, "P–O": 1.54}, "neighbours": {"N": "4 H at 1.03 Å", "H1": "2 O at 1.20 Å (177° apart)", "H2": "1 N at 1.03 Å, facing 1 O at 1.88 Å (N–H···O 159°)", "P": "4 O at 1.54 Å", "O": "1 H at 1.20 Å and 1 P at 1.54 Å"}, "lowest_mixture_of_other_formulas": [{"formula": "NH4(H3PO4)(H2PO4)", "space_group": "P2_1/c", "share_of_atoms": 0.556, "formation_energy_eV_per_atom": -1.408, "structure_is_from": "the Materials Project"}, {"formula": "(NH4)2HPO4", "space_group": "P2_1/c", "share_of_atoms": 0.444, "formation_energy_eV_per_atom": -1.069, "structure_is_from": "the Materials Project"}], "energy_above_that_mixture_meV_per_atom": -3}, "measured": ["The measured refractive index is 1.48, for light polarised along c, by oil immersion, on grains (Swanson et al., NBS Circular 539, 1955).", "The measured refractive index is 1.529, for light polarised in the basal plane, by oil immersion, on grains (Swanson et al., NBS Circular 539, 1955).", "Measured: density 1.803 g/cm³ (tetragonal, point group -42m, single crystal, 293 K).", "Measured: density 1.8 g/cm³ (printed as specific gravity).", "Measured: formation enthalpy -346.75 kcal/mol (298 K).", "Measured: formation enthalpy -345.38 kcal/mol (298 K).", "Measured: optical gap 6.8 eV (approximate one-photon absorption edge).", "Measured on PH6NO4 (P212121): volume 8.85 Å³/atom (diffraction)."], "notes_on_the_results": {"notes": ["DFT reaches this structure both by itself and after a learned potential has taken the relaxation's first steps. No distortion of lower symmetry was looked for, except any that an order of spins or orbitals brings, so the crystal may be unstable against one.", "The formation energy is relative to N₂ molecules, H₂ molecules, black P (measured enthalpies usually start from red P or else from white P, which lies higher) and O₂ molecules.", "The crystal lies 6 meV per atom above another structure of this formula, one from the Materials Project in space group Fdd2, made of separate H₂PO₄ and NH₄ groups. That structure has a formation energy of −1.267 eV per atom and 8.8 Å³ per atom, and is listed with 24 atoms in its primitive cell. On its own mesh of k-points, that structure's gap is 6.1 eV in r²SCAN.", "No moments survive from a start with parallel spins.", "The band gap is indirect, from a point near k = (0.35, 0.35, 0.02) to Γ. The least direct gap lies at Γ. Here k is in the reciprocal axes of the conventional cell."]}, "run_times": {"relaxation_and_ground_state": ["The learned potential PET-MAD, first guess at the structure, which DFT may not use (24 atoms): 20 s on 4 vCPUs (AMD EPYC).", "r²SCAN single point, 2 runs (24 atoms, 45 k-points, spin-polarised): 12 to 13 s each on 4 vCPUs (AMD EPYC).", "r²SCAN relaxation, 3 runs (24 atoms): from 13 s (45 k-points, 9 steps) to 14 s (3×3×3 k-mesh, 14 steps) on 4 vCPUs (AMD EPYC), summing to 40 s.", "r²SCAN relaxation (24 atoms, 192 k-points, 2 steps): 8 s on 16 vCPUs (AMD EPYC).", "r²SCAN single point with band energies, 2 runs (24 atoms, 45 k-points): 9 s (bands at 14 k-points) and 16 s (bands at 37 k-points) on 4 vCPUs (AMD EPYC).", "Together these used 9.5 vCPU-minutes."]}}